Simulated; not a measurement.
{"formula": "HgFeHF6", "space_group": "P1", "property": "relaxed structure and formation energy", "method": {"name": "r²SCAN+U (U = 2.5 eV on Fe)", "program": "dft", "known_error": "On oxides and halides with a U in our tests, it missed measured formation enthalpies by 0.03 eV per atom and volumes by 1% on average. Its competing phases and elements may have used any of our builds. Put on one zero, their energies agreed within 0.13 meV per atom in nine of ten, but about one magnetic run in fifty ended in another state."}, "notes": ["A learned potential took the relaxation's first steps, and DFT finished it. No distortion of lower symmetry was looked for, except any that an order of spins or orbitals brings, so the crystal may be unstable against one.", "The values with spin–orbit coupling rest on a further run, with no atom moved and the spins started along c. All the others leave it out.", "The hull is built from a list of measured and predicted phases of these elements, in the same method. Most of those were relaxed by a learned potential and then loosely by DFT, which in a few left the potential's cell as it was.", "The energies of the metals with a U, and of O₂, F₂ and Cl₂, each have a shift that is fitted to measured formation enthalpies.", "In our tests on fluorides of Cr and Co, the method favoured the metal's higher valence by about 0.2 eV per metal atom, which bears on the energy above the hull.", "A label such as F1 counts that element's sites, in the structure's order.", "Our list of phases has no other structure of this formula, so none was compared.", "Its gap is called direct or indirect in the zone of the magnetic cell, which is twice as large as the crystal's primitive cell and folds its bands.", "In our tests on five chlorides and bromides, the gap in r²SCAN with a U was up to 1.5 eV too narrow. We have tested no fluoride, whose gap may be several eV too narrow.", "r²SCAN+U can choose the wrong magnetic order, or give one to a crystal that really has none."], "values": {"formation_energy_eV_per_atom": -2.016, "energy_above_hull_meV_per_atom": 68, "band_gap_eV": 3.1, "gap_is_direct": false, "least_direct_gap_eV": 3.31, "density_g_per_cm3": 5.44, "volume_Å3_per_atom": 12.6, "magnetic_order": "antiferromagnetic", "kind_of_order_is_decided_in_this_method": true, "net_moment_μB_per_formula_unit": 0.0, "formation_energy_with_spin_orbit_eV_per_atom": -2.008, "band_gap_with_spin_orbit_eV": 3.03, "dimensions_of_bonding": 3, "is_polar": true, "nearest_neighbours_Å": {"H–F": 1.04, "Fe–F": 1.87, "Hg–F": 2.22}, "neighbours": {"Hg": "6 F at 2.22 to 2.52 Å [HgF₆ octahedron, uneven bonds, angles 76 to 104°]", "Fe": "6 F at 1.87 to 2.19 Å [FeF₆ octahedron, uneven bonds, angles 82 to 100°]", "H": "2 F at 1.04 and 1.29 Å (169° apart)", "F1, F2, F3 and F4": "1 Fe at 1.87 to 1.93 Å and 1 Hg at 2.22 to 2.32 Å (Fe–F–Hg 124 to 141°)", "F5": "1 H at 1.29 Å, 1 Fe at 2.01 Å and 1 Hg at 2.45 Å (Fe–F–Hg 120°)", "F6": "1 H at 1.04 Å, 1 Fe at 2.19 Å and 1 Hg at 2.52 Å (Fe–F–Hg 127°)"}, "shortest_distances_of_other_pairs_Å": {"Hg–Fe": 3.7}, "lowest_mixture_of_other_formulas": [{"formula": "FeF3", "space_group": "R-3c", "share_of_atoms": 0.444, "formation_energy_eV_per_atom": -2.638, "structure_is_from": "the Materials Project"}, {"formula": "Hg(HF2)2", "space_group": "Fddd", "share_of_atoms": 0.389, "formation_energy_eV_per_atom": -1.646, "structure_is_by_analogy": true}, {"formula": "HgF2", "space_group": "Fm-3m", "share_of_atoms": 0.167, "formation_energy_eV_per_atom": -1.628, "structure_is_from": "the Materials Project"}], "energy_above_that_mixture_meV_per_atom": 68}, "structure": {"cell": {"a": 4.718, "b": 5.051, "c": 5.189, "alpha": 91.93, "beta": 113.26, "gamma": 91.92}, "sites": [["Hg", "1a", 0, 0, 0], ["Fe", "1a", 0.3388, 0.4671, 0.6517], ["H", "1a", 0.8023, 0.7088, 0.4515], ["F", "1a", -0.0005, 0.2538, 0.636], ["F", "1a", 0.3218, 0.7233, 0.9303], ["F", "1a", 0.3369, 0.2816, 0.3307], ["F", "1a", 0.6224, 0.2735, 0.9354], ["F", "1a", 0.635, 0.7312, 0.5961], ["F", "1a", 0.9711, 0.7007, 0.3694]], "relaxed_in": "r²SCAN+U (U = 2.5 eV on Fe)", "before_relaxation": {"source": "a calculated one from the Alexandria database", "space_group": "P1", "cell": {"a": 4.817, "b": 5.123, "c": 5.234, "alpha": 91.57, "beta": 112.54, "gamma": 90.42}, "sites": [["Hg", "1a", 0, 0, 0], ["Fe", "1a", 0.3305, 0.467, 0.6386], ["H", "1a", 0.79, 0.7045, 0.4539], ["F", "1a", 0.0091, 0.2516, 0.6375], ["F", "1a", 0.3144, 0.7187, 0.9205], ["F", "1a", 0.3383, 0.2751, 0.3263], ["F", "1a", 0.6214, 0.2748, 0.9251], ["F", "1a", 0.6287, 0.7247, 0.5806], ["F", "1a", 0.97, 0.6973, 0.3672]]}}, "notes_on_the_results": {"notes": ["Through its 6 F, Hg shares corners with 6 Fe. Through its 6 F, Fe shares corners with 6 Hg.", "The formation energy is relative to solid Hg, Fe's fitted energy, H₂ molecules and F₂'s fitted energy.", "Occupations of the d shells' natural orbitals, out of 1 for each spin, with U = 2.5 eV on Fe: Fe, majority 0.99 × 5 and minority 0.21, 0.18, 0.09 × 2, 0.08."]}, "run_times": {"relaxation_and_ground_state": ["The learned potential PET-OMat, first guess at the structure, which DFT may not use (9 atoms): 11 s on 4 vCPUs (Intel Xeon).", "r²SCAN+U single point, 6 runs (9 atoms): from 16 s (96 k-points, light settings) to 53 s (96 k-points, spin-polarised) on 4 vCPUs (Intel Xeon), summing to 3.3 min.", "r²SCAN+U single point, 9 runs (spin-polarised): from 7 s (18 atoms, 48 k-points, light settings) to 42 s (18 atoms, 168 k-points) on 16 vCPUs (Intel Xeon), summing to 2.4 min.", "r²SCAN+U relaxation (9 atoms, 80 k-points, spin-polarised, 9 steps): 23 s on 16 vCPUs (Intel Xeon).", "r²SCAN+U single point with band energies, 4 runs (18 atoms, spin-polarised): from 27 s (36 k-points, bands at 13 k-points) to 64 s (168 k-points, bands at 154 k-points) on 16 vCPUs (Intel Xeon), summing to 2.6 min.", "r²SCAN+U+SOC single point with band energies (18 atoms, 36 k-points, bands at 13 k-points): 33 s on 16 vCPUs (Intel Xeon).", "Together these used 1.8 vCPU-hours."]}}